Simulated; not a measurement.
{"reaction": "[WF₄(OH)(H₂O)] + HF ⇌ [WF₅(H₂O)] + H₂O", "what": "Exchange of hydroxide, oxide or water for HF, to give W(V) with 5 × fluoride, at a net charge of 0", "ligand": {"name": "fluoride", "as_a_neutral_molecule": "HF", "SMILES_without_its_movable_protons,_and_with_its_donors_numbered": "[F-:1]"}, "about": "An equilibrium in water at 25 °C and infinite dilution, of the sort that decides what wet etches, cleans and polishes dissolve and keep in solution. A complex here has one central atom, and is given in its lowest form found, with whatever number of bound waters that has. Ions and ligands are crossed to fill series, so many of these species would really precipitate, polymerise or react further, or form too slowly to be seen, and none of that is considered.", "series": ["Exchange of hydroxide, oxide or water for HF, to give M(V) with 5 × fluoride, at a net charge of 0", "Exchange of hydroxide, oxide or water for L, with a charge of 0, to give W(V) with 5 × L, at a net charge of 0", "Exchange of hydroxide, oxide or water for HF, to give W(V) with n × fluoride, at a net charge of 0", "Exchange of hydroxide, oxide or water for HF, to give W(V) with 5 × fluoride, at a net charge of q"], "method": {"solvent": "There are two models of the water, both inside a continuum. The fuller one gives each solute 12 explicit outer waters, beyond any that are bound to its centre. The other has no outer waters. The continuum has no hydrogen bonds, and hydrates small or highly charged ions too weakly, so without outer waters a reaction that neutralises charge is often too favourable by many powers of ten.", "structures": "The learned potential OrbMol-v2, with a cheap continuum and corrections from DFT, searched the number of bound waters, the donors, the protons' places, the shape and the conformation. The lowest forms were then relaxed in B3LYP-D4 by PySCF, in C-PCM water with SMD's radii, with def2-SVP on H to F, def2-TZVP on heavier atoms (less the main groups' f functions), and diffuse functions on N, chalcogens and halogens. They were ranked by their free energy in ωB97M-V, the main method, less 8 kJ/mol for each bound water, which is our estimate of its gain from outer waters. The lowest was given outer waters, as were any close second and any likely form with one or two more bound waters, which may last only among outer ones. The lowest of those was then taken, by that method and the potential's vibrations, or by DFT's own where those were in doubt. It's used in every method. The model with no outer waters uses the form from which that cluster was begun, which needn't be its own lowest. Except under its clusters, a species is described below as it is with no outer waters.", "outer_waters": "The learned potential searched about 250 arrangements of the outer waters on that form, and B3LYP-D4 relaxed the whole of the likeliest cluster in which the solute keeps its protons and ligands. Its vibrations are from one-sided differences of DFT's forces, less the potential's estimate of their anharmonic error. A solute X has the chemical potential of X(H₂O)₁₂, less that of (H₂O)₁₂ at a twelfth of the liquid's concentration. One minimum so stands for the liquid's many arrangements. Bound waters may come off as it relaxes, which leaves more than 12 outer ones, and those further ones are subtracted at water's own chemical potential. The solute's conformation isn't searched again among the waters, so it may keep an inner hydrogen bond that they would really open. A free ligand, or an ion with only water's ligands, usually has the mean of two or three independent searches. Any CCSD(T) value with outer waters is ωB97M-V's, plus what CCSD(T) changes in the reaction without them, in which each proton is for this counted as H₃O⁺ less H₂O. There is none if a species has another form among the waters.", "free_energies": "All methods share the terms for nuclear motion: a rigid rotor with B3LYP-D4's unscaled harmonic vibrations, from differences of its forces, with Grimme's free-rotor entropy for modes under about 100 cm⁻¹. Small imaginary wavenumbers, which waters' nearly free turns often give, count as real. The terms include the spin's multiplicity and the symmetry number, which for a complex and its clusters is that of its donors on the nearest ideal polyhedron, halved if it's chiral and its ligand isn't. A linear complex has the whole molecule's, if that is larger. Other forms, conformers and orbital degeneracy aren't counted. Solutes are at 1 mol/L, and water is the pure liquid.", "stand_ins": "So it searched again, with a closed-shell element standing in for the centre, for the outer waters of [WF₄(OH)(H₂O)], and for the outer waters of [WF₅(H₂O)]. DFT relaxed both results with the real element, and the second was taken if it was clearly lower or a new form.", "energies": "Final energies are single points by PySCF, in the def2-TZVPD basis with density fitting, in SMD's continuum of water at 25 °C, with SMD18's radii for Br and I and at least 2 Å for each metal. Elements past Kr have def2's scalar-relativistic core potentials, and there is no other relativity, no spin–orbit coupling and no counterpoise correction. The second continuum is C-PCM, with 1.2 times the van der Waals radii (1.32 Å for H, and at least 2.4 Å for metals) and no surface tensions. The values in a vacuum are on the same structures. There most ions with two or more negative charges don't bind their last electrons, which only the basis holds in. ωB97M-V was repeated in def2-QZVPPD, as a check of the basis. Psi4 repeated ωB97M-V as a second code, with PCMSolver's IEF-PCM on the same spheres, in the median of five tilings. It began from PySCF's orbitals in a small basis, and took from PySCF SMD's surface tensions and any core potentials' integrals. Open shells are unrestricted. Several fillings of the centre's open shell were tried where its levels lie close.", "water": "With outer waters, a water molecule's chemical potential is the step from (H₂O)₁₂ to (H₂O)₁₃, by the means of about 16 searches of each. Without them, it's that of one molecule in the continuum, at 55.34 mol/L.", "properties": "Charges, spins and Wiberg's bond orders are of ωB97M-V's orbitals in SMD, in intrinsic atomic orbitals that are built on the free atoms' Hartree–Fock orbitals. The frontier levels are that calculation's too, where the lowest empty one is often a diffuse state, and the dipole is about the centre of mass.", "tests": "Of 464 species that were searched again with twice the starts, 13 came out over 14 kJ/mol lower with outer waters, which is 2.5 powers of ten in a constant, and 13 as much higher. The largest fall was 25 kJ/mol. Of 925 searches of outer waters on ions that had several, 1 ended over 25 kJ/mol above their middle one, or the lower of two. Such a stray is left out, but wouldn't be noticed in a complex with a ligand, which nearly always has only one. In 189 reactions with no outer waters, ωB97M-V/def2-QZVPPD was 2.9 kJ/mol from the main method on average (4.2% of their free energies' mean size). In 189 reactions with no outer waters, ωB97M-V by Psi4 was 0.9 kJ/mol from the main method on average (1.3% of their free energies' mean size).", "runs": "The runs below include those on rival forms, whose warnings needn't apply to the forms that are used."}, "doubts": ["Some of these results are doubtful; see the notes after them."], "no_value_with_outer_waters": "No cluster of [WF₄(OH)(H₂O)] lasted in DFT: in 5 attempts, a hydroxide or hydronium ion split off.", "results": [{"model": "with no outer waters", "equation": "[WF₄(OH)(H₂O)] + HF ⇌ [WF₅(H₂O)] + H₂O", "known_error": "We found too few measured constants of this sort to check it. As a rough guide, this is the check of our binding constants. Against 553 binding constants that were measured, or follow from measured constants, ωB97M-V's values with no outer waters were 9.3 powers of ten off on average (185% of their mean size), with a mean error of +9.3.", "log₁₀ K of exchange": {"ωB97M-V": 1.6, "PBE0-D3(BJ)": 1.4, "r²SCAN-D4": 2.5, "LC-ωPBE-D3(BJ)": 2.1}, "agreement": "The 4 methods agree in sign, and span 1.1, or 69% of ωB97M-V's value. They share the structures and the model of the water, whose errors aren't in that spread.", "in_another_continuum": {"ωB97M-V in C-PCM": 0.9}, "repeats": {"ωB97M-V": 1.65, "ωB97M-V/def2-QZVPPD": 2.08, "ωB97M-V by Psi4": 1.21}}], "free_energy's_parts_kJ_per_mol": {"ωB97M-V energy in a vacuum": -42.4, "ωB97M-V SMD solvation": 19.5, "B3LYP-D4 nuclear motion, with spin and symmetry": 13.5, "total with no outer waters": -9.4}, "species": [{"species": "[WF₄(OH)(H₂O)]", "spin": "doublet", "spins_tried": ["doublet"], "ωB97M-V_⟨S²⟩": 0.753, "coordination_number": 6, "shape": "octahedral", "opposite_each_other": ["F and F", "F and H₂O", "F and OH"], "bonds_to_the_centre": [{"donor": "F", "B3LYP-D4_lengths_Å": [1.9, 1.915, 1.942, 1.945], "ωB97M-V_bond_orders": [0.68, 0.69, 0.62, 0.62]}, {"donor": "OH", "B3LYP-D4_lengths_Å": [1.813], "ωB97M-V_bond_orders": [1.18]}, {"donor": "H₂O", "B3LYP-D4_lengths_Å": [2.145], "ωB97M-V_bond_orders": [0.37]}], "ωB97M-V_charges_e": {"W": 2.18, "F, on average": -0.56, "OH": -0.19, "H₂O": 0.24}, "ωB97M-V_spin_on_the_centre": 0.89, "most_positive_proton": {"on": "O", "ωB97M-V_charge_e": 0.463, "B3LYP-D4_bond_length_Å": 0.97}, "ωB97M-V_levels_eV": {"highest filled": -8.654, "lowest empty": -0.348}, "ωB97M-V_dipole_D": 12.35, "ωB97M-V_SMD_solvation_energy_kJ_per_mol": -128.7, "B3LYP-D4_zero_point_energy_kJ_per_mol": 120.0, "symmetry_number": 1, "searched": {"relaxations by the learned potential": 176, "constitutions ranked by DFT": 9, "forms that DFT began to relax": 9}}, {"species": "HF", "spin": "singlet", "most_positive_proton": {"on": "F", "ωB97M-V_charge_e": 0.511, "B3LYP-D4_bond_length_Å": 0.936}, "ωB97M-V_most_negative_donor's_charge_e": -0.51, "ωB97M-V_levels_eV": {"highest filled": -14.327, "lowest empty": 2.126}, "ωB97M-V_dipole_D": 2.17, "ωB97M-V_SMD_solvation_energy_kJ_per_mol": -17.9, "B3LYP-D4_zero_point_energy_kJ_per_mol": 23.4, "symmetry_number": 1, "searched": {"relaxations by the learned potential": 88, "constitutions ranked by DFT": 1, "forms that DFT began to relax": 1}, "its_clusters_with_outer_waters": [{"hydrogen_bonds_given_to_the_outer_waters": 1, "hydrogen_bonds_taken_from_them": 2, "ωB97M-V_charge_on_them_e": 0.17, "ωB97M-V_chemical_potential_less_that_with_no_outer_waters_kJ_per_mol": -12.1}, {"hydrogen_bonds_given_to_the_outer_waters": 1, "hydrogen_bonds_taken_from_them": 1, "ωB97M-V_charge_on_them_e": 0.16, "ωB97M-V_chemical_potential_less_that_with_no_outer_waters_kJ_per_mol": -9.1}, {"hydrogen_bonds_given_to_the_outer_waters": 1, "hydrogen_bonds_taken_from_them": 2, "ωB97M-V_charge_on_them_e": 0.17, "ωB97M-V_chemical_potential_less_that_with_no_outer_waters_kJ_per_mol": -8.6}]}, {"species": "[WF₅(H₂O)]", "spin": "doublet", "spins_tried": ["doublet"], "ωB97M-V_⟨S²⟩": 0.752, "coordination_number": 6, "shape": "octahedral", "opposite_each_other": ["F and F", "F and F", "F and H₂O"], "bonds_to_the_centre": [{"donor": "F", "B3LYP-D4_lengths_Å": [1.865, 1.866, 1.901, 1.923, 1.923], "ωB97M-V_bond_orders": [0.79, 0.78, 0.72, 0.67, 0.66]}, {"donor": "H₂O", "B3LYP-D4_lengths_Å": [2.079], "ωB97M-V_bond_orders": [0.44]}], "ωB97M-V_charges_e": {"W": 2.27, "F, on average": -0.51, "H₂O": 0.28}, "ωB97M-V_spin_on_the_centre": 0.86, "most_positive_proton": {"on": "O", "ωB97M-V_charge_e": 0.47, "B3LYP-D4_bond_length_Å": 0.976}, "ωB97M-V_levels_eV": {"highest filled": -9.066, "lowest empty": -1.091}, "ωB97M-V_dipole_D": 9.78, "ωB97M-V_SMD_solvation_energy_kJ_per_mol": -96.3, "B3LYP-D4_zero_point_energy_kJ_per_mol": 91.4, "symmetry_number": 4, "searched": {"relaxations by the learned potential": 176, "constitutions ranked by DFT": 5, "forms that DFT began to relax": 8}, "other_forms": [{"form": "[WF₅(H₂O)₂]", "spin": "doublet", "shape": "pentagonal bipyramidal", "donors": {"F": 5, "H₂O": 2}, "free_energy_above_it_with_no_outer_waters_kJ_per_mol": {"ωB97M-V": 23.3, "PBE0-D3(BJ)": 29.3, "r²SCAN-D4": 19.4, "LC-ωPBE-D3(BJ)": 32.9}}], "B3LYP-D4_harmonic_wavenumbers_cm⁻¹": "82 116 136 146 165 168 215 217 225 252 263 460 575 588 607 627 686 721 1598 3680 3761", "B3LYP-D4_atoms_Å": "W 0.000 0.000 0.000; F -1.445 -1.166 -0.503; F 1.452 1.166 0.480; F -0.338 -0.357 1.836; F 1.187 -1.432 -0.137; F -1.172 1.452 0.004; O 0.370 0.401 -2.006; H -0.161 0.069 -2.754; H 1.063 1.002 -2.339", "its_clusters_with_outer_waters": [{"hydrogen_bonds_given_to_the_outer_waters": 2, "hydrogen_bonds_taken_from_them": 3, "ωB97M-V_charge_on_them_e": 0.28, "B3LYP-D4_bonds_to_the_centre_Å": {"F": [1.888, 1.889, 1.918, 1.934, 1.934], "H₂O": [1.973]}, "ωB97M-V_chemical_potential_less_that_with_no_outer_waters_kJ_per_mol": -15.7}], "the_first_cluster's_B3LYP-D4_atoms_Å": "W 0.000 0.000 0.000; F -1.011 -0.674 -1.484; F 1.037 0.666 1.491; F 0.018 -1.760 0.802; F 1.637 -0.420 -0.843; F -1.616 0.330 0.919; O -0.034 1.793 -0.823; H -0.263 1.979 -1.816; H 0.256 2.730 -0.352; O 4.465 3.502 0.145; H 3.887 3.808 -0.587; H 4.891 2.694 -0.222; O 2.554 4.046 -1.858; H 1.786 4.175 -1.258; H 2.522 4.769 -2.502; O -2.504 5.647 -1.856; H -1.767 5.872 -2.444; H -2.759 4.720 -2.103; O -3.209 3.024 -2.274; H -3.198 2.809 -1.310; H -2.400 2.617 -2.639; O 2.436 3.132 1.957; H 3.222 3.184 1.355; H 2.147 2.204 1.923; O 0.650 3.938 0.144; H 1.251 3.754 0.921; H -0.156 4.435 0.448; O 5.435 1.223 -1.168; H 4.664 1.246 -1.781; H 6.206 1.413 -1.724; O -0.585 2.323 -3.244; H 0.016 1.760 -3.810; H -0.303 3.238 -3.404; O -1.708 5.077 0.665; H -1.990 5.409 -0.230; H -1.867 5.800 1.291; O 3.029 1.418 -2.576; H 2.551 0.882 -1.919; H 2.808 2.353 -2.349; O 1.188 0.805 -4.543; H 1.457 1.118 -5.420; H 1.946 1.016 -3.944; O -3.205 2.725 0.478; H -2.658 1.972 0.754; H -2.672 3.525 0.687"}], "notes_on_the_results": {"doubts": ["[WF₅(H₂O)]: Other clusters with outer waters were dropped as DFT relaxed them (in 4 attempts, a hydroxide or hydronium ion split off), so any that lasted may be untypical."]}, "run_times": ["a search by a learned potential (OrbMol-v2, with a cheap continuum), with single points and forces by B3LYP-D4 in C-PCM water in PySCF, 2 runs (12 to 13 atoms): 129 to 184 s each on 8 vCPUs (AMD EPYC).", "relaxation of the likeliest forms by B3LYP-D4 in C-PCM water, in PySCF, 2 runs (12 to 13 atoms): 498 to 559 s each on 8 vCPUs (AMD EPYC).", "a search by a learned potential (OrbMol-v2, with a cheap continuum), with single points by B3LYP-D4 in C-PCM water in PySCF, 2 runs (2 to 3 atoms): 18 to 21 s each on 8 vCPUs (AMD EPYC).", "relaxation of the likeliest forms by B3LYP-D4 in C-PCM water, in PySCF, 2 runs (2 to 3 atoms): 16 to 17 s each on 4 vCPUs (AMD EPYC).", "vibrations by B3LYP-D4 in C-PCM water, in PySCF, 3 runs (2 to 9 atoms): 5 to 243 s each on 4 vCPUs (AMD EPYC).", "def2-TZVPD single points in PySCF, in four functionals in SMD water, and in ωB97M-V also in C-PCM and a vacuum, 9 runs (2 to 13 atoms): 9 to 424 s each on 4 vCPUs (AMD EPYC).", "vibrations by B3LYP-D4 in C-PCM water, in PySCF, 2 runs (10 to 12 atoms): 96 to 192 s each on 16 vCPUs (AMD EPYC).", "a search of outer waters by a learned potential (OrbMol-v2, with a cheap continuum), 5 runs (38 to 46 atoms): 374 to 849 s each on 32 vCPUs (AMD EPYC, Intel Xeon).", "relaxation with outer waters by B3LYP-D4 in C-PCM water, in PySCF, 7 runs (38 to 46 atoms): 313 to 5,172 s each on 16 vCPUs (AMD EPYC, Intel Xeon).", "a search of outer waters by a learned potential (OrbMol-v2, with a cheap continuum), with a closed-shell stand-in for the centre, 2 runs (45 to 46 atoms): 762 to 1,034 s each on 32 vCPUs (AMD EPYC, Intel Xeon).", "vibrations with outer waters by B3LYP-D4 in C-PCM water, in PySCF, 5 runs (38 to 45 atoms): 856 to 2,706 s each on 32 vCPUs (AMD EPYC).", "def2-TZVPD single points in PySCF, in three functionals in SMD water, 3 runs (38 atoms): 551 to 857 s each on 8 vCPUs (AMD EPYC, Intel Xeon).", "def2-TZVPD single points in PySCF, in three functionals in SMD water (45 atoms): 2,765 s on 16 vCPUs (AMD EPYC).", "ωB97M-V/def2-QZVPPD single point in SMD water, in PySCF, 4 runs (2 to 10 atoms): 7 to 170 s each on 4 vCPUs (AMD EPYC)."]}